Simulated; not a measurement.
{"formula": "Sc5Au", "space_group": "C2/m", "property": "relaxed structure and formation energy", "method": {"name": "r²SCAN", "program": "our DFT code", "known_error": "On alloys and other crystals with few anions or none in our tests, it missed measured formation enthalpies by 0.05 eV per atom and volumes by 1.5% on average. Its competing phases and elements may have used any of our builds. Put on one zero, their energies agreed within 0.13 meV per atom in nine of ten, but about one magnetic run in fifty ended in another state."}, "notes": ["A learned potential took the relaxation's first steps, and DFT finished it. No distortion of lower symmetry was looked for, except any that an order of spins or orbitals brings, so the crystal may be unstable against one.", "The values with spin–orbit coupling rest on a further run, with no atom moved and the spins started along c. All the others leave it out. In our tests on six compounds, our DFT code and VASP differed by 0.01 eV per atom on average in the coupling's effect on the formation energy.", "The hull is built from a list of measured and predicted phases of these elements, in the same method. Most of those were relaxed by a learned potential and then loosely by DFT, which in a few left the potential's cell as it was.", "In our tests the cohesive energies of 22 transition metals missed by 0.4 eV per atom on average, and a compound carries its elements' errors in proportion.", "The states at the Fermi level are averaged over about 0.1 eV.", "A label such as Sc1 counts that element's sites, in the structure's order.", "The formation energy is relative to hcp Sc (ferromagnetic in r²SCAN, unlike the real metal; the moments lower that metal by about 40 meV per Sc atom) and fcc Au.", "Our list of phases has no other structure of this formula, so none was compared.", "r²SCAN can give a metal moments that are too large, or that the real one lacks, and can choose the wrong order."], "values": {"formation_energy_eV_per_atom": -0.253, "energy_above_hull_meV_per_atom": 105, "cohesive_energy_eV_per_atom": 4.18, "band_gap_eV": 0.0, "states_at_fermi_level_per_eV_per_atom": 0.87, "unenhanced_sommerfeld_coefficient_mJ_per_K2_per_mol_of_atoms": 2.06, "density_g_per_cm3": 5.04, "volume_Å3_per_atom": 23.15, "magnetic_order": "ferromagnetic", "kind_of_order_is_decided_in_this_method": true, "net_moment_μB_per_formula_unit": 1.83, "formation_energy_with_spin_orbit_eV_per_atom": -0.267, "band_gap_with_spin_orbit_eV": 0.0, "states_at_fermi_level_with_spin_orbit_per_eV_per_atom": 0.89, "dimensions_of_bonding": 3, "is_polar": false, "nearest_neighbours_Å": {"Sc–Au": 2.83, "Sc–Sc": 3.06}, "neighbours": {"Sc1": "12 Sc at 3.17 to 3.43 Å", "Sc2": "2 Au at 2.97 Å (71° apart) and 11 Sc at 3.27 to 3.43 Å", "Sc3": "2 Au at 2.83 Å and 10 Sc at 3.06 to 3.43 Å", "Au": "8 Sc (4 at 2.83 and 4 at 2.97 Å) [cube]"}, "shortest_distances_of_other_pairs_Å": {"Au–Au": 3.43}, "lowest_mixture_of_other_formulas": [{"formula": "Sc2Au", "space_group": "Pnma", "share_of_atoms": 0.5, "formation_energy_eV_per_atom": -0.715, "structure_is_from": "the Materials Project"}, {"formula": "Sc", "share_of_atoms": 0.5}], "energy_above_that_mixture_meV_per_atom": 105}, "structure": {"cell": {"a": 11.217, "b": 3.428, "c": 7.831, "beta": 112.68}, "sites": [["Sc", "2a", 0, 0, 0], ["Sc", "4i", 0.3268, 0, 0.1958], ["Sc", "4i", 0.357, 0, 0.6371], ["Au", "2c", 0, 0, 0.5]], "relaxed_in": "r²SCAN", "before_relaxation": {"source": "a calculated one from the Alexandria database", "space_group": "C2/m", "cell": {"a": 11.211, "b": 3.448, "c": 7.659, "beta": 111.92}, "sites": [["Sc", "2a", 0, 0, 0], ["Sc", "4i", 0.3301, 0, 0.1937], ["Sc", "4i", 0.354, 0, 0.6423], ["Au", "2c", 0, 0, 0.5]]}}, "run_times": {"relaxation_and_ground_state": ["The learned potential PET-MAD, first guess at the structure, which DFT may not use (6 atoms): 12 s on 4 vCPUs (AMD EPYC).", "Our DFT code, r²SCAN single point, 2 runs (6 atoms): 18 s (375 k-points, light settings) and 22 s (81 k-points, spin-polarised) on 4 vCPUs (Intel Xeon).", "Our DFT code, r²SCAN single point, 19 runs (spin-polarised): from 8 s (6 atoms, 450 k-points, light settings) to 2.1 min (12 atoms, 450 k-points) on 16 vCPUs, summing to 13 min.", "Our DFT code, r²SCAN relaxation, 2 runs (spin-polarised): 23 s (12 atoms, 144 k-points, 5 steps) and 29 s (6 atoms, 288 k-points, 4 steps) on 16 vCPUs.", "Our DFT code, r²SCAN single point (12 atoms, 200 k-points, spin-polarised, light settings): 2.7 min on 16 vCPUs (Intel Xeon).", "Our DFT code, r²SCAN single point with band energies (6 atoms, 900 k-points, bands at 424 k-points, spin-polarised): 47 s on 16 vCPUs (Intel Xeon).", "Our DFT code, r²SCAN single point with density of states (6 atoms, 144 k-points, 1,152-point k-mesh for the density of states, spin-polarised): 12 s on 16 vCPUs (Intel Xeon).", "Our DFT code, r²SCAN+SOC single point with density of states (6 atoms, 144 k-points, 1,152-point k-mesh for the density of states): 37 s on 16 vCPUs (Intel Xeon).", "Together these used 4.9 vCPU-hours."]}}